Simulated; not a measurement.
{"formula": "HfRuRhSn", "space_group": "I-4m2", "property": "Mössbauer parameters", "of": {"nucleus": "119Sn"}, "method": {"name": "r²SCAN", "program": "dft", "known_error": "In our tests its isomer shifts missed 27 measured ones by 0.12 mm/s on average, and its splittings were typically a quarter off, and too large for tin(II)."}, "notes": ["The parameters are for atoms at rest. Velocities are for the γ ray of 23.87 keV. The splitting has the sign of eQVzz, for the excited level's tabulated quadrupole moment Q of −132 mb (Stone, IAEA, INDC(NDS)-0833, 2021).", "The isomer shift is against CaSnO₃ or SnO₂, from the density at the nucleus by a straight line that is fitted to the measured shifts of 27 sites. How well it ranks similar crystals hasn't been tested.", "Spin–orbit coupling is left out, which can move the gradients at and beside Hf and Sn. In our tests it moved some heavy elements' by next to nothing, and Bi's in Bi₂Se₃ by over half."], "values": {"sites": {"Sn": {"isomer_shift_mm_per_s": 1.28, "quadrupole_splitting_mm_per_s": -0.08, "Vzz_1e21_V_per_m2": 0.97, "asymmetry": 0, "Vzz_axis": "along c"}}}, "structure": {"cell": {"a": 4.358, "c": 6.99}, "sites": [["Hf", "2a", 0, 0, 0], ["Ru", "2c", 0, 0.5, 0.25], ["Rh", "2d", 0, 0.5, 0.75], ["Sn", "2b", 0, 0, 0.5]], "relaxed_in": "r²SCAN", "starting_structure": "a calculated one from the Alexandria database"}, "ground_state": {"method": "r²SCAN", "program": "dft", "energy_above_hull_meV_per_atom": 40, "magnetic_order": "none"}, "notes_on_the_results": {"notes": ["By Löwdin's projections, Sn's valence shell holds 1.24 s and 2.86 p electrons, of which the p orbital along the axis of Vzz holds 0.96 electrons, and the two across it 0.95 each on average. These counts move charge from anions to cations, so they compare only between sites with like neighbours, and to about 0.03 electron. In our tests an imbalance of under 0.2 electron followed the gradient poorly. In a few test crystals an s electron was worth about +3.6 mm/s of shift, and a p electron −0.4.", "The remaining notes are on the crystal's structure and ground state.", "The crystal's relaxation began in space group F-43m with 4 atoms in the primitive cell, and didn't keep that symmetry."]}, "run_times": {"this_property": ["r²SCAN single point with electric field gradients, 2 runs (4 atoms): 54 s (19×19×19 k-mesh) and 2.4 min (15,552 k-points) on 4 vCPUs (Intel Xeon).", "r²SCAN single point (4 atoms, 15×15×15 k-mesh): 1.9 min on 4 vCPUs (Intel Xeon).", "Together these used 21 vCPU-minutes."]}}